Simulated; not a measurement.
{"formula": "Mn3(AsO4)2", "space_group": "P2_1/c", "property": "phonon spectrum", "method": {"name": "harmonic phonons by finite displacements in r²SCAN+U", "program": "The DFT code for the forces and phonopy 4.13 for the interpolation, with our own scripts for the force constants and sums", "known_error": "In our tests of r²SCAN on magnetic insulators, mostly with a U, the highest optical frequency at Γ, without any longitudinal shift, was typically 1% from the measured one and at worst 35% (17 crystals), and the entropy, which lacks the spins' part, up to 22% too low (4)."}, "notes": ["The force constants are from frozen waves at 8 distinct wavevectors, on a superlattice that is at least 10 Å across.", "The LO–TO splitting is from Born charges and ε∞ found by perturbation theory with PBEsol+U, on the crystal as relaxed in PBEsol+U, with a U of 3.9 eV on Mn, so the longitudinal modes and the highest frequency are less sure than the rest.", "The sums over the modes are given whether or not the crystal survives to each temperature, and leave out anharmonicity, thermal expansion and the spins' part.", "The forces are those of its calculated ferrimagnetic order at 0 K.", "An instability between the calculated wavevectors could be missed, as could a weak one to a uniform strain.", "The Debye temperature is that of a Debye spectrum with the same mean frequency, and can lie far from the usual one, which rests on the sound waves.", "The dispersion's lines are in the reciprocal axes of the conventional cell, and run from Γ up to the wave that doubles the primitive cell. A point with * is interpolated, which is least sure for the lowest branches, and can make a real mode imaginary. At ζ = 0 the longitudinal modes have their shift for that direction.", "Wavevectors q are in the reciprocal axes of the conventional cell.", "The remaining notes are on the crystal's structure and ground state.", "In our tests on oxides of divalent Mn or Ni, the gap in r²SCAN with a U was mostly too narrow, by up to 1.8 eV.", "r²SCAN+U can choose the wrong magnetic order, or give one to a crystal that really has none."], "caution": "The crystal's structure or ground state is in some doubt; see the notes after the results.", "structure": {"cell": {"a": 5.458, "b": 6.85, "c": 10.127, "beta": 115.96}, "sites": [["Mn", "2a", 0, 0, 0], ["Mn", "4e", 0.2745, 0.1477, 0.3773], ["As", "4e", 0.3476, 0.6582, 0.3052], ["O", "4e", 0.1174, 0.6997, 0.1302], ["O", "4e", 0.232, 0.0322, 0.8688], ["O", "4e", 0.3383, 0.1188, 0.1862], ["O", "4e", 0.3782, 0.6528, 0.9187]], "relaxed_in": "r²SCAN+U (U = 1.7 eV on Mn)", "starting_structure": "a measured one from the Crystallography Open Database"}, "values": {"has_imaginary_modes": false, "highest_frequency_cm-1": 884, "optical_frequencies_at_gamma_cm-1": [47, 74, 75, 84, 84, 86, 102, 108, 111, 120, 122, 124, 136, 137, 161, 166, 171, 180, 182, 183, 189, 201, 206, 213, 214, 217, 223, 225, 245, 249, 250, 262, 262, 275, 277, 284, 307, 314, 324, 333, 339, 341, 343, 375, 388, 398, 398, 401, 411, 413, 418, 428, 433, 441, 453, 472, 477, 498, 510, 776, 778, 781, 783, 786, 791, 794, 802, 803, 813, 816, 828, 833, 838, 849, 883], "frequencies_at_zone_boundary_cm-1": {"q = (0, 0, 1/2)": [43, 43, 51, 51, 68, 68, 75, 75, 100, 100, 109, 109, 130, 130, 140, 140, 152, 152, 167, 167, 169, 169, 182, 182, 191, 191, 215, 215, 221, 221, 248, 248, 258, 258, 266, 266, 276, 276, 294, 294, 318, 318, 338, 338, 340, 340, 385, 385, 394, 394, 407, 407, 426, 426, 432, 432, 444, 444, 490, 490, 516, 516, 778, 778, 779, 779, 791, 791, 804, 804, 809, 809, 823, 823, 844, 844, 881, 881], "q = (1/2, 0, 0)": [52, 64, 66, 70, 76, 76, 83, 93, 94, 117, 118, 124, 125, 126, 128, 131, 143, 145, 160, 162, 171, 174, 175, 192, 193, 199, 204, 213, 214, 234, 237, 239, 247, 248, 248, 264, 274, 280, 289, 298, 312, 318, 331, 336, 338, 345, 383, 390, 404, 404, 412, 414, 415, 423, 441, 448, 455, 473, 477, 485, 491, 492, 778, 781, 782, 787, 788, 800, 807, 809, 811, 818, 819, 827, 851, 859, 863, 870], "q = (0, 1/2, 1/2)": [53, 53, 74, 74, 89, 89, 96, 96, 105, 105, 120, 120, 137, 137, 141, 141, 150, 150, 161, 161, 167, 167, 180, 180, 190, 190, 206, 206, 210, 210, 228, 228, 253, 253, 263, 263, 279, 279, 304, 304, 319, 319, 335, 335, 336, 336, 398, 398, 404, 404, 404, 404, 424, 424, 429, 429, 444, 444, 484, 484, 506, 506, 780, 780, 783, 783, 791, 791, 794, 794, 818, 818, 830, 830, 839, 839, 884, 884], "q = (0, 1/2, 0)": [57, 57, 67, 67, 75, 75, 102, 102, 110, 110, 120, 120, 135, 135, 143, 143, 150, 150, 163, 163, 174, 174, 185, 185, 193, 193, 205, 205, 210, 210, 239, 239, 250, 250, 256, 256, 277, 277, 297, 297, 324, 324, 332, 332, 343, 343, 396, 396, 400, 400, 409, 409, 426, 426, 431, 431, 445, 445, 474, 474, 509, 509, 779, 779, 783, 783, 789, 789, 799, 799, 818, 818, 829, 829, 843, 843, 881, 881], "q = (1/2, 0, 1/2)": [59, 59, 67, 67, 78, 78, 88, 88, 110, 110, 118, 118, 128, 128, 136, 136, 142, 142, 153, 153, 170, 170, 177, 177, 190, 190, 214, 214, 230, 230, 240, 240, 245, 245, 264, 264, 273, 273, 296, 296, 319, 319, 324, 324, 345, 345, 392, 392, 399, 399, 408, 408, 424, 424, 455, 455, 456, 456, 480, 480, 492, 492, 778, 778, 783, 783, 799, 799, 807, 807, 812, 812, 824, 824, 860, 860, 862, 862], "q = (1/2, 1/2, 1/2)": [68, 68, 89, 89, 98, 98, 100, 100, 110, 110, 113, 113, 122, 122, 143, 143, 145, 145, 155, 155, 169, 169, 184, 184, 186, 186, 208, 208, 215, 215, 218, 218, 259, 259, 260, 260, 274, 274, 293, 293, 322, 322, 334, 334, 349, 349, 388, 388, 393, 393, 411, 411, 422, 422, 445, 445, 453, 453, 481, 481, 497, 497, 776, 776, 779, 779, 797, 797, 804, 804, 820, 820, 832, 832, 851, 851, 872, 872], "q = (1/2, 1/2, 0)": [68, 68, 76, 76, 89, 89, 106, 106, 109, 109, 116, 116, 123, 123, 148, 148, 152, 152, 157, 157, 165, 165, 176, 176, 190, 190, 205, 205, 223, 223, 229, 229, 239, 239, 257, 257, 279, 279, 298, 298, 313, 313, 338, 338, 352, 352, 390, 390, 393, 393, 407, 407, 425, 425, 444, 444, 456, 456, 480, 480, 497, 497, 775, 775, 785, 785, 792, 792, 804, 804, 819, 819, 830, 830, 852, 852, 873, 873]}, "dispersion_cm-1": {"(ζ, 0, 0)": {"ζ = 0": [0, 0, 0, 52, 74, 79, 84, 84, 86, 102, 108, 111, 120, 124, 124, 136, 150, 161, 166, 171, 180, 182, 183, 189, 205, 206, 213, 217, 221, 223, 225, 248, 249, 250, 262, 262, 277, 284, 289, 309, 314, 324, 333, 341, 343, 345, 375, 388, 398, 398, 411, 413, 417, 428, 433, 437, 441, 468, 477, 479, 498, 510, 776, 778, 781, 783, 787, 794, 802, 802, 813, 816, 829, 833, 838, 849, 864, 883], "ζ = 1/4*": [38, 41, 58, 62, 78, 79, 86, 88, 92, 106, 114, 115, 126, 127, 131, 136, 142, 150, 155, 161, 173, 174, 182, 186, 196, 199, 201, 207, 225, 231, 238, 244, 250, 255, 262, 265, 276, 277, 295, 301, 317, 317, 326, 333, 342, 347, 379, 393, 398, 401, 409, 415, 423, 425, 436, 440, 447, 467, 479, 485, 488, 507, 777, 780, 782, 785, 788, 800, 806, 807, 813, 815, 819, 828, 845, 853, 867, 875], "ζ = 1/2": [52, 64, 66, 70, 76, 76, 83, 93, 94, 117, 118, 124, 125, 126, 128, 131, 143, 145, 160, 162, 171, 174, 175, 192, 193, 199, 204, 213, 214, 234, 237, 239, 247, 248, 248, 264, 274, 280, 289, 298, 312, 318, 331, 336, 338, 345, 383, 390, 404, 404, 412, 414, 415, 423, 441, 448, 455, 473, 477, 485, 491, 492, 778, 781, 782, 787, 788, 800, 807, 809, 811, 818, 819, 827, 851, 859, 863, 870]}, "(0, ζ, 0)": {"ζ = 0": [0, 0, 0, 47, 75, 79, 84, 86, 90, 108, 109, 111, 120, 122, 124, 137, 137, 161, 166, 171, 182, 182, 183, 189, 201, 206, 214, 217, 223, 225, 241, 245, 250, 257, 262, 267, 275, 277, 293, 307, 314, 324, 339, 340, 341, 343, 375, 398, 398, 401, 402, 413, 418, 426, 428, 433, 441, 453, 472, 477, 498, 522, 777, 781, 783, 785, 791, 794, 799, 802, 803, 816, 828, 833, 838, 849, 867, 883], "ζ = 1/4*": [30, 36, 60, 70, 77, 82, 86, 90, 95, 100, 116, 125, 128, 128, 132, 136, 137, 154, 169, 170, 172, 180, 182, 190, 195, 203, 207, 209, 224, 230, 234, 244, 244, 256, 260, 263, 271, 278, 293, 305, 317, 325, 335, 338, 340, 343, 384, 397, 398, 403, 406, 412, 424, 426, 430, 430, 442, 449, 472, 476, 502, 517, 775, 781, 784, 786, 789, 792, 796, 800, 810, 820, 825, 833, 841, 846, 874, 883], "ζ = 1/2": [57, 57, 67, 67, 75, 75, 102, 102, 110, 110, 120, 120, 135, 135, 143, 143, 150, 150, 163, 163, 174, 174, 185, 185, 193, 193, 205, 205, 210, 210, 239, 239, 250, 250, 256, 256, 277, 277, 297, 297, 324, 324, 332, 332, 343, 343, 396, 396, 400, 400, 409, 409, 426, 426, 431, 431, 445, 445, 474, 474, 509, 509, 779, 779, 783, 783, 789, 789, 799, 799, 818, 818, 829, 829, 843, 843, 881, 881]}, "(0, 0, ζ)": {"ζ = 0": [0, 0, 0, 61, 74, 78, 84, 84, 86, 102, 108, 111, 120, 124, 130, 136, 151, 161, 166, 171, 180, 182, 183, 189, 201, 206, 213, 217, 221, 223, 225, 249, 250, 258, 262, 262, 275, 277, 284, 308, 314, 324, 333, 341, 342, 343, 375, 388, 398, 398, 403, 411, 413, 428, 429, 433, 441, 461, 477, 498, 510, 516, 776, 778, 781, 783, 786, 794, 802, 803, 809, 813, 816, 829, 838, 849, 875, 883], "ζ = 1/4*": [23, 26, 43, 56, 70, 72, 74, 84, 92, 104, 108, 112, 126, 126, 134, 135, 155, 159, 163, 169, 176, 178, 182, 187, 192, 198, 213, 217, 219, 221, 241, 250, 255, 257, 263, 264, 276, 277, 286, 303, 316, 322, 334, 339, 342, 342, 378, 389, 395, 396, 405, 410, 419, 428, 429, 434, 440, 454, 483, 495, 513, 516, 777, 778, 780, 781, 788, 793, 802, 805, 807, 812, 818, 826, 841, 847, 877, 883], "ζ = 1/2": [43, 43, 51, 51, 68, 68, 75, 75, 100, 100, 109, 109, 130, 130, 140, 140, 152, 152, 167, 167, 169, 169, 182, 182, 191, 191, 215, 215, 221, 221, 248, 248, 258, 258, 266, 266, 276, 276, 294, 294, 318, 318, 338, 338, 340, 340, 385, 385, 394, 394, 407, 407, 426, 426, 432, 432, 444, 444, 490, 490, 516, 516, 778, 778, 779, 779, 791, 791, 804, 804, 809, 809, 823, 823, 844, 844, 881, 881]}}, "density_of_states": {"bin_width_cm-1": 50, "percent_of_modes": [1, 9, 12, 11, 9, 8, 8, 5, 9, 5, 1, 0, 0, 0, 0, 8, 9, 4]}, "mean_frequency_cm-1": 369, "mean_frequency_by_element_cm-1": {"Mn": 181, "As": 328, "O": 450}, "debye_temperature_of_the_mean_frequency_K": 708, "widest_gap_cm-1": 253, "branch_groups": [{"branches": 46, "range_cm-1": [0, 353], "kinetic_energy_percent": {"O": 45, "Mn": 37, "As": 17}}, {"branches": 16, "range_cm-1": [375, 522], "kinetic_energy_percent": {"O": 85, "As": 10}}, {"branches": 16, "range_cm-1": [775, 884], "kinetic_energy_percent": {"O": 85, "As": 15}}], "zero_point_energy_meV_per_atom": 68.7, "vibrational_free_energy_meV_per_atom": {"50 K": 68, "100 K": 66, "200 K": 56, "298 K": 38, "600 K": -53, "1000 K": -228}, "vibrational_entropy_J_per_K_mol_atoms": {"50 K": 1.7, "100 K": 5.9, "200 K": 14.2, "298 K": 21.0, "600 K": 35.7, "1000 K": 47.8}, "isochoric_heat_capacity_J_per_K_mol_atoms": {"50 K": 3.6, "100 K": 8.8, "200 K": 15.3, "298 K": 18.8, "600 K": 22.8, "1000 K": 24.1}, "isochoric_specific_heat_at_298_K_J_per_g_K": 0.551, "mean_on_site_force_constant_N_per_m": {"Mn": 136, "As": 781, "O": 252}, "rms_displacement_along_one_axis_at_298_K_Å": {"Mn": 0.102, "As": 0.078, "O": 0.106}, "rms_displacement_along_one_axis_at_0_K_Å": {"Mn": 0.048, "As": 0.036, "O": 0.061}, "rms_displacement_by_axis_at_298_K_Å": {"Mn": {"a": 0.1, "b": 0.114, "c": 0.094}, "As": {"a": 0.075, "b": 0.076, "c": 0.082}, "O": {"a": 0.106, "b": 0.106, "c": 0.105}}}, "measured": ["Measured on Mn3(AsO4)2 (phase not stated): heat capacity 261.79 J/(mol K) (single crystal, 298.15 K).", "Measured on Mn3(AsO4)2 (phase not stated): heat capacity 20.138 J/(K·mol of atoms) (single crystal, 298.15 K).", "Measured on Mn3(AsO4)2 (phase not stated): standard entropy 319.62 J/(mol K) (single crystal, 298.15 K).", "Measured on Mn3(AsO4)2 (phase not stated): standard entropy 319.62 J/(mol K), or 24.586 J/(K·mol of atoms) (single crystal, 298.15 K)."], "ground_state": {"method": "r²SCAN+U", "program": "dft", "energy_above_hull_meV_per_atom": 0, "magnetic_order": "ferrimagnetic", "kind_of_order_is_decided_in_this_method": false}, "notes_on_the_results": {"notes": ["The optical frequencies at Γ are without the shift of the longitudinal modes, which takes none above the highest.", "The zone's boundary is listed only where a wave doubles the cell. The softest mode there has 42% of its kinetic energy on Mn, 30% on As and 28% on O, and moves the atoms mostly along b.", "The remaining notes are on the crystal's structure and ground state.", "The magnetic order is undecided, since the lowest states are too close to rank with confidence.", "The gap depends on the order: in r²SCAN+U and on the same k-points, another state, with opposed spins and no net moment, has a gap that is 0.21 eV wider."]}, "run_times": {"this_property": ["r²SCAN+U single point, 186 runs (spin-polarised): from 26 s (26 atoms, 96 k-points) to 3.4 min (52 atoms, 48 k-points) on 16 vCPUs, summing to 4.4 h.", "PBEsol+U single point (26 atoms, 30 k-points, spin-polarised): 29 s on 4 vCPUs (AMD EPYC).", "PBEsol+U single point (26 atoms, 120 k-points, spin-polarised): 25 s on 16 vCPUs (AMD EPYC).", "PBEsol+U relaxation (26 atoms, 30 k-points, spin-polarised, 5 steps): 16 s on 16 vCPUs (AMD EPYC).", "PBEsol+U single point with band energies, 2 runs (26 atoms, 120 k-points, spin-polarised): 26 s (bands at 32 k-points) and 31 s (bands at 76 k-points) on 16 vCPUs (AMD EPYC).", "PBEsol+U DFPT permittivity and Born charges with their ground state (26 atoms, 40 k-points, further k-points of its own for the field's response, spin-polarised): 1.8 min on 16 vCPUs (AMD EPYC).", "phonopy, phonon spectrum and thermal properties from given force constants (26 atoms): 7 s on 4 vCPUs (AMD EPYC).", "phonopy, phonon density of states from given force constants (26 atoms): 5 s on 4 vCPUs (AMD EPYC).", "phonopy, phonon dispersion from given force constants (26 atoms): 3 s on 4 vCPUs (AMD EPYC).", "Together these used 72 vCPU-hours."]}}